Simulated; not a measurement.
{"formula": "MnC6O6N2H6S2F6", "space_group": "P-1", "property": "magnetic ordering temperature, exchange couplings and magnons", "method": {"name": "r²SCAN+U+rVV10 (U = 1.7 eV on Mn) fit to collinear orders' energies, with a classical Monte Carlo", "program": "The DFT code and UppASD 6.0.2", "known_error": "On oxides and fluorides with a U it was mostly too low, and came within a quarter of the measured ordering temperature for 7 of 9 in our first test but only 1 of 11 in a second, where it gave 0.1 to 2 times the measured one, and it was far too high for a ferromagnetic iodide."}, "notes": ["These values belong to the calculated collinear order, which may well not be the real one, and another order would have others.", "The couplings are from the energies of collinear orders, with the relaxed crystal held. 14 runs were made, in cells of up to 58 atoms. The k-meshes have 16 to 18 points.", "The model leaves out anisotropy, which can hold a collinear order against a small gain.", "The Curie–Weiss temperature is much rougher than an ordering temperature, and can have the wrong sign where couplings compete.", "A coupling's neighbours are the number of such pairs that an atom of its first site has, on average.", "With the same couplings, quantum spins S would have mean-field and Curie–Weiss temperatures (S + 1)/S times as large as these classical ones.", "With a U the couplings and magnons may still be too strong. Classical spins order too low, which can hide that in the temperature.", "The remaining notes are on the crystal's structure and ground state.", "In our tests on oxides of divalent Mn or Ni, the gap in r²SCAN with a U was mostly too narrow, by up to 1.8 eV.", "r²SCAN+U+rVV10 can choose the wrong magnetic order, or give one to a crystal that really has none."], "caution": "Some of these results are doubtful; see the notes after them.", "structure": {"cell": {"a": 5.145, "b": 8.052, "c": 8.823, "alpha": 77.67, "beta": 75.42, "gamma": 75.4}, "sites": [["Mn", "1a", 0, 0, 0], ["C", "2i", 0.0794, 0.2991, 0.1617], ["C", "2i", 0.2306, 0.4123, 0.1906], ["C", "2i", 0.4168, 0.7813, 0.4259], ["O", "2i", 0.2153, 0.8246, 0.1738], ["O", "2i", 0.3384, 0.3712, 0.8206], ["O", "2i", 0.3844, 0.0547, 0.8488], ["N", "2i", 0.0358, 0.7924, 0.8665], ["H", "2i", 0.1272, 0.4651, 0.2993], ["H", "2i", 0.2414, 0.5197, 0.0921], ["H", "2i", 0.4376, 0.3401, 0.2001], ["S", "2i", 0.4883, 0.7941, 0.2088], ["F", "2i", 0.2755, 0.932, 0.4694], ["F", "2i", 0.2726, 0.6584, 0.4963], ["F", "2i", 0.3458, 0.2608, 0.5255]], "relaxed_in": "r²SCAN+U+rVV10 (U = 1.7 eV on Mn)", "starting_structure": "a measured one from the Crystallography Open Database"}, "values": {"curie_temperature_K": null, "mean_field_temperature_K": null, "curie_weiss_temperature_K": -1.2, "model_keeps_the_order": false, "magnon_bandwidth_meV": null, "mean_spins_with_what_they_induce_μB": {"Mn": 5.0}, "chief_couplings": [{"pair": "Mn–Mn", "distance_Å": 5.14, "neighbours": 2, "J_meV": -0.16}, {"pair": "Mn–Mn", "distance_Å": 8.05, "neighbours": 2, "J_meV": 0.0}, {"pair": "Mn–Mn", "distance_Å": 8.39, "neighbours": 2, "J_meV": 0.0}]}, "ground_state": {"method": "r²SCAN+U+rVV10", "program": "dft", "energy_above_hull_meV_per_atom": 286, "magnetic_order": "ferromagnetic", "kind_of_order_is_decided_in_this_method": false}, "notes_on_the_results": {"notes": ["They are fitted to E = −Σ J e·e over pairs of unit vectors, so a positive J favours parallel spins. There are 5 couplings, out to 9.0 Å, which take in those of longer bonds. Of the couplings, 2 are too small to tell from none, and taken as none. The fit misses the energies by 0.00 meV per spin, where those energies span 0.32 meV per spin. One of the orders lies 0.32 meV per spin below the calculated order.", "All of one atom's couplings add up to: Mn −0.32 meV.", "Cooled in UppASD, the model ends in a spiral or canted state, 0.32 meV per spin below this order. In that state the Mn–Mn pairs at 5.14 Å that are parallel in this order have a mean cosine of −1.00, and the Mn–Mn pairs at 8.39 Å that are parallel in this order have a mean cosine of −1.00.", "In a classical Monte Carlo (UppASD) the cooled state orders at 0.08 K, against 1.2 K in mean field. Since that state isn't the collinear order that was calculated, neither of its temperatures is given as a value. Its couplings of over a twentieth of the strongest join the spins only into chains. The Monte Carlo's figure then rests on what little holds the order together, and on the shape of the sample that was simulated, so it isn't given as a value. Whether and where the real crystal orders would also depend on quantum fluctuations and on the anisotropy, which is left out.", "The remaining notes are on the crystal's structure and ground state.", "The crystal's relaxation moved far from the starting structure.", "Its volume ends 9% smaller and its cell's c ends 10% shorter than in the measured structure from which it began. The calculation leaves out thermal and zero-point expansion.", "The magnetic order is undecided, since the lowest states are too close to rank with confidence.", "The gap depends on the order: in r²SCAN+U+rVV10 and on the same k-points, another state, with opposed spins and no net moment, has a gap that is 0.16 eV wider."]}, "run_times": {"this_property": ["r²SCAN+U+rVV10 single point, 14 runs (58 atoms, spin-polarised): from 16 s (18 k-points) to 28 s (16 k-points) on 16 vCPUs (AMD EPYC), summing to 4.5 min.", "UppASD, classical Heisenberg Monte Carlo temperature scan with the model's ground state (1 spin and 3 couplings per cell, supercells of some thousands of spins): 20 s on 16 vCPUs (Intel Xeon).", "Together these used 77 vCPU-minutes."]}}